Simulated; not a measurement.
{"step": "Co(acac)* → Co(CH3C(O)CHC(CH2)O)* + H*", "abbreviations": {"acac": "acetylacetonate, C5H7O2"}, "face": "CoSi(100)", "about": "Part of a network of reactions for the thermal atomic layer deposition of CoSi on itself. The slab was cut from the crystal at rev-vdW-DF2's lattice (a = 4.419 Å), and is 7.5 Å thick, with its lowest 50% of atoms held and Co and Si outermost. In rev-vdW-DF2 it had the lowest surface energy, by only 1 to 3%, of 29 endings of 6 low-index faces that aren't polar, each in its smallest cell, at chemical potentials midway between those of the film's equilibria with its two neighbouring solids. In rev-vdW-DF2's tests of this slab with Cl, CO and an adatom, a finer k-mesh than the energies' moved an energy of adsorption by up to 0.008 eV (0.5%), a wider cell (where the site was the same) by 0.005 eV (0.3%), and more held layers by 0.01 eV (0.7%), where the percentages are of those energies' mean size. The clean slab has no moment in rev-vdW-DF2, but r²SCAN+rVV10 has a magnetic state that is 20 meV an atom lower, which isn't used.", "method": "Plane-wave PAW DFT in our DFT code. rev-vdW-DF2 made the structures and vibrations, from starts that learned potentials proposed, and r²SCAN+rVV10, optB88-vdW and RPBE are single points on those structures. optB88-vdW is close kin to rev-vdW-DF2, so their agreement shows little, and RPBE has no dispersion, so it binds large fragments too weakly. A star marks what is adsorbed. Each fragment is alone in its cell on a clean face, where a film that grows is crowded and rough. Energies are electronic, with no zero-point energy unless they say so. The slab is Co48Si48, with its lowest 48 atoms held, in a cell of 1.17 nm² by 27.5 Å, with a dipole correction. Its k-mesh is 2×2 shifted for structures and 3×3 for energies, which are extrapolated from a Gaussian smearing of 0.2 eV. Each energy had a search for lower electronic states. rev-vdW-DF2's also tested for a magnet, and the other methods have spin only where it found one. Wavenumbers are with the slab held still, so by the reduced mass the stretch of a bond to one of its atoms is too low, by up to about half where that atom is much the lighter. Reactants and products are each at their lowest found, and apart, from runs that aren't among those timed here. Atoms count as bonded within 1.22 times the sum of their covalent radii plus 0.1 Å, and hollows of different stacking aren't told apart.", "search": "The learned potential PET-MAD began 18 scans and 40 guesses with the bonds half made, and refined the lowest, which it also tried at 24 other places. Another learned potential climbed from 32 copies of the lowest tops. DFT tried 3 of the lowest paths, and a lower one may exist. Moves between sites and conformers are taken to be faster than the step. One calculator jumped between all these structures, which is the likely cause of any warning on its trajectory's energy.", "known_errors": ["Against 15 barriers of small molecules on Ru, Rh, Ir and NiAl, derived from measurements (three are those of functionals that match molecular beams, one of them RPBE), the mean absolute error was 0.41 eV (46% of the mean size) in rev-vdW-DF2, 0.50 (55%) in r²SCAN+rVV10, 0.35 (39%) in optB88-vdW and 0.16 (18%) in RPBE. On average rev-vdW-DF2 put the 7 from the gas 0.56 eV (77%) too low, the 5 splittings on the surface 0.29 eV (31%) too low and the 3 recombinations 0.28 eV (22%) too high. In rev-vdW-DF2, 29 differences between them of over 0.2 eV (0.87 on average) were 58% off, and 86% had the right sign. So rev-vdW-DF2 missed our pass mark (0.2 eV and 25%, with differences under 50% off and 85% right in sign). RPBE met it. Trends between faces are barely tested. No measured case had a halogen, a precursor or a large ligand, or was on Mo or a silicide.", "In all 26 whole reactions that were checked against tabulated enthalpies (of metal halides, carbonyls and RuO₄), all four methods put the way from the gaseous precursor to the film too far uphill, by a mean 1.6 to 1.9 eV a molecule (47% to 57% of the mean size). Their spread doesn't show this error, and how it's shared among the steps is unknown.", "A random 162 steps were searched again on PET-MAD alone, about three times as hard and from another seed. In rev-vdW-DF2 its top was over 0.1 eV lower (about 14% of a typical barrier) in 24, and that much higher in 11. Only 10 of the lower ones were converged saddles that lead to the products, and those were at most 0.5 eV lower.", "As a test of the program alone, VASP made r²SCAN+rVV10 single points on the same structures for 1099 steps of smaller fragments without spin. Its barriers differed from our DFT code's by a mean 0.004 eV (0.6% of their mean size), and by at most 0.03."], "outcome": "The top is a saddle that was converged on DFT's forces, with a negative curvature along its mode. DFT relaxations from its two sides gave the structures before and after it. Those could stop at 0.05 eV/Å, so either may be a shelf and no true minimum.", "top_above_the_reactants_eV": {"rev-vdW-DF2": 0.84, "optB88-vdW": 0.94, "RPBE": 0.91}, "reaction_energy_eV": {"rev-vdW-DF2": 0.19, "r²SCAN+rVV10": 0.05, "optB88-vdW": 0.21, "RPBE": 0.17, "range": "0.16 eV, 103% of their mean size (0.16 eV without RPBE)", "signs": "agree"}, "rates": {"about": "By transition-state theory, at kT/h over the highest in free energy of the top and the two sides, with no tunnelling, diffusion or count of equivalent paths. Where two fragments meet, a constant is per site, and is to be multiplied by both coverages. The adsorbate's atoms vibrate harmonically on a rigid slab, with imaginary modes and those under 50 cm⁻¹ raised to that, which understates the entropy of what is loosely bound.", "°C": [200, 300, 400], "forward": {"rev-vdW-DF2_zero_point_change_to_the_top_eV": -0.12, "rev-vdW-DF2_prefactor_over_the_top_at_300_°C_per_s": "2.0e+12", "log10_rate_constant_per_s": {"rev-vdW-DF2": [4.6, 6.0, 6.9], "r²SCAN+rVV10": [5.4, 6.7, 7.5], "optB88-vdW": [3.5, 5.1, 6.2], "RPBE": [3.9, 5.4, 6.4], "range": [1.9, 1.6, 1.3], "range_without_RPBE": [1.9, 1.6, 1.3]}}, "backward": {"rev-vdW-DF2_zero_point_change_to_the_top_eV": -0.04, "rev-vdW-DF2_prefactor_over_the_top_at_300_°C_per_s": "3.9e+12", "log10_rate_constant_per_s": {"rev-vdW-DF2": [6.0, 7.2, 8.1], "r²SCAN+rVV10": [5.4, 6.7, 7.6], "optB88-vdW": [5.1, 6.5, 7.4], "RPBE": [5.1, 6.5, 7.4], "range": [0.9, 0.7, 0.7], "range_without_RPBE": [0.9, 0.7, 0.7]}}}, "in_rev-vdW-DF2": {"apart": {"Co(acac)*": "Co to 3 Co and 2 Si; C to 1 Co (×2); O to 1 Si", "Co(CH3C(O)CHC(CH2)O)*": "Co to 2 Co and 2 Si; C to 1 Si; C to 1 Co", "H*": "H to 1 Co and 1 Si"}, "along_the_path": {"before": {"eV_against_the_top_on_the_structures_mesh": -0.38, "parting_C2–H4_Å": 1.12, "bonded": "Co to 3 Co and 2 Si; C to 1 Si; C to 1 Co; O to 1 Co"}, "top": {"eV_against_the_top_on_the_structures_mesh": 0.0, "parting_C2–H4_Å": 1.56, "bonded": "Co to 3 Co and 2 Si; C to 1 Co (×2); H to 1 Co and 1 Si; C to 1 Si; O to 1 Co"}, "after": {"eV_against_the_top_on_the_structures_mesh": -0.07, "parting_C2–H4_Å": 2.01, "bonded": "Co to 3 Co and 2 Si; C to 1 Co (×2); H to 1 Co and 1 Si; C to 1 Si; O to 1 Co"}}, "at_the_top": {"bonds_to_the_slab_Å": {"Co1–Si(s)": [2.25, 2.26], "Co1–Co(s)": [2.63, 2.65, 2.71], "C2–Co(s)": [2.18], "H4–Co(s)": [1.52], "H4–Si(s)": [1.9], "C8–Si(s)": [1.98], "C10–Co(s)": [2.16], "O15–Co(s)": [1.98]}, "own_bonds_Å": {"C2–C6": 1.47, "Co1–O7": 1.99, "C6–O7": 1.27, "C6–C8": 1.48, "C8–C10": 1.49, "C10–C11": 1.5, "Co1–O15": 2.0, "C10–O15": 1.32}, "bader_charge_e": -1.06, "bader_charges_e": {"Co1": 0.32, "C2": -0.15, "C6": 0.81, "O7": -1.12, "C8": -0.52, "C10": 0.58, "C11": 0.02, "O15": -1.07}, "work_function_eV": {"clean": 4.79, "with_it": 4.27}, "d_band_centre_of_the_bonded_atoms_when_clean_eV": -1.12, "moment_of_the_cell_μB": 1.86, "largest_move_of_a_slab_atom_Å": 0.21, "wavenumbers_cm-1": "649i 90 113 126 166 173 188 219 239 258 269 284 322 351 369 386 443 491 534 642 662 792 844 879 903 976 989 1069 1106 1129 1195 1297 1346 1357 1405 1410 1421 1463 1856 2915 2964 2974 3008 3025 3055", "structure_Å": "Co1 0.00 0.00 1.22; C2 0.92 -3.86 2.28; H3 0.44 -4.66 2.87; H4 1.22 -5.02 1.28; H5 1.94 -3.66 2.63; C6 0.11 -2.64 2.24; O7 0.68 -1.50 2.33; C8 -1.34 -2.80 2.00; H9 -1.75 -3.71 2.45; C10 -2.26 -1.63 2.08; C11 -3.56 -1.83 2.81; H12 -3.35 -1.95 3.88; H13 -4.22 -0.95 2.68; H14 -4.09 -2.73 2.46; O15 -1.82 -0.39 1.95; Co(s) 0.27 -1.56 -0.91; Si(s) -0.77 0.71 -0.79; Si(s) 1.93 0.05 0.06; Co(s) 0.83 2.17 -0.01; Co(s) -2.33 -0.81 0.09; Co(s) 0.94 -4.09 0.11; Si(s) 1.89 -6.22 -0.03; Si(s) -1.26 -3.08 0.04"}}, "doubts": ["Some of these results are doubtful; see the notes after them."], "notes_on_the_results": {"doubts": ["Co(acac)* has a moment, but r²SCAN+rVV10 would make the whole slab a magnet. So that method ran without spin, and its energy includes rev-vdW-DF2's change with spin, of -0.03 eV.", "Co(CH3C(O)CHC(CH2)O)* has a moment, but r²SCAN+rVV10 would make the whole slab a magnet. So that method ran without spin, and its energy includes rev-vdW-DF2's change with spin, of -0.02 eV.", "The top has a moment, but r²SCAN+rVV10 would make the whole slab a magnet. So that method ran without spin, and its energy includes rev-vdW-DF2's change with spin, of -0.13 eV."]}, "run_times": ["a search for a fragment's poses with the learned potential PET-MAD (111 atoms): 1,325 s on 16 vCPUs (AMD EPYC).", "a search for a step's saddles with the learned potential PET-MAD (111 atoms): 1,998 s on 16 vCPUs (AMD EPYC).", "rev-vdW-DF2 search for a saddle and its ends in our DFT code, with the learned potential PET-MAD choosing the steps, 2 runs (111 atoms): 1,622 to 3,121 s each on 16 vCPUs (AMD EPYC).", "rev-vdW-DF2 relaxation of a slab in our DFT code (96 atoms): 26 s on 16 vCPUs (AMD EPYC).", "rev-vdW-DF2 single point on a slab in our DFT code, with a search for lower electronic states, 3 runs (96 to 111 atoms): 41 to 657 s each on 16 vCPUs (AMD EPYC).", "r²SCAN+rVV10 single point on a slab in our DFT code, with a search for lower electronic states, 2 runs (96 to 111 atoms): 247 to 269 s each on 16 vCPUs (AMD EPYC).", "optB88-vdW single point on a slab in our DFT code, with a search for lower electronic states (96 atoms): 72 s on 16 vCPUs (AMD EPYC).", "RPBE single point on a slab in our DFT code, with a search for lower electronic states (96 atoms): 64 s on 16 vCPUs (AMD EPYC).", "searches for saddles and their ends with a learned potential, and not DFT (111 atoms): 29 s on one shared H100.", "rev-vdW-DF2 single point on a slab in our DFT code, with a search for lower electronic states (111 atoms): 569 s on 32 vCPUs (Intel Xeon).", "optB88-vdW single point on a slab in our DFT code, with a search for lower electronic states (111 atoms): 964 s on 32 vCPUs (AMD EPYC).", "RPBE single point on a slab in our DFT code, with a search for lower electronic states (111 atoms): 949 s on 32 vCPUs (AMD EPYC).", "rev-vdW-DF2 force constants of an adsorbate by finite differences in our DFT code, 3 runs (111 atoms): 1,388 to 1,491 s each on 16 vCPUs (AMD EPYC)."]}